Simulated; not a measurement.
{"formula": "SrCuTeF", "space_group": "P4/nmm", "property": "band gap under pressure", "method": {"name": "r²SCAN, from cells of slightly less and more volume with the shape and atoms relaxed, at 0 K", "program": "dft", "known_error": "In our tests of r²SCAN on nine mostly stiff crystals without moments, the gap's dE/d ln V was on average 1.0 eV from the measured one and its dE/dP 7 meV per GPa, though a soft crystal's error per GPa can be many times that."}, "notes": ["The slopes leave out spin–orbit coupling, which can change them.", "The remaining notes are on the crystal's structure and ground state.", "r²SCAN puts Cu's and Ag's filled d levels too high, so such a compound's gap is typically 0.6 to 1.1 eV too narrow, and can close.", "With spin–orbit coupling a gap in r²SCAN is usually too narrow, so it needn't be nearer the real one than the gap without."], "caution": "Some of these results are doubtful; see the notes after them.", "values": {"gap_slope_with_pressure_meV_per_GPa": -19.5, "gap_slope_with_log_volume_eV": 1.09, "least_direct_gap_slope_with_log_volume_eV": 1.09, "hydrostatic_bulk_modulus_GPa": 56.1}, "structure": {"origin_choice": 2, "cell": {"a": 4.24, "c": 9.206}, "sites": [["Sr", "2c", 0.25, 0.25, 0.3542], ["Cu", "2a", 0.75, 0.25, 0], ["Te", "2c", 0.25, 0.25, 0.8262], ["F", "2b", 0.75, 0.25, 0.5]], "relaxed_in": "r²SCAN", "starting_structure": "a calculated one from the Materials Project"}, "ground_state": {"method": "r²SCAN", "program": "dft", "energy_above_hull_meV_per_atom": 11, "band_gap_eV": 1.84, "band_gap_with_spin_orbit_eV": 1.69, "magnetic_order": "none"}, "notes_on_the_results": {"notes": ["With 2% less and more volume (steps of 0.02 in ln V), and the shape and atoms relaxed, the pressure changes by +1.17 and −1.07 GPa, which is a bulk modulus of 56.1 GPa. Each 1% of volume changes a by 0.24% and c by 0.52%.", "The r²SCAN gap changes by −23 meV when squeezed and by +21 meV when stretched, so dE/d ln V is 1.09 eV and dE/dP is −19.5 meV per GPa.", "The gap stays direct, so the least direct gap has nearly the same slope.", "Its elastic constants didn't settle whether the structure is mechanically stable, and these results are for it with its symmetry kept."]}, "run_times": {"this_property": ["r²SCAN relaxation in a fixed cell, 5 runs (8 atoms, 256 k-points): from 10 s (1 step) to 17 s (3 steps) on 4 vCPUs (AMD EPYC), summing to 66 s.", "r²SCAN single point with band energies, 3 runs (8 atoms, 64 k-points): from 7 s (bands at 24 k-points) to 7 s (bands at 30 k-points) on 4 vCPUs (AMD EPYC), summing to 21 s.", "Together these used 5.8 vCPU-minutes."]}}